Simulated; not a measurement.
{"formula": "RhIr2Si2", "space_group": "P-3m1", "property": "plasma frequency and Fermi velocity", "method": {"name": "r²SCAN", "program": "The DFT code and BoltzTraP2 26.3.1", "known_error": "In our tests on 28 metals, its plasma frequencies missed the measured ones by 13% in the median and were mostly too high, most of all in the magnets Fe and FeSn, at 1.7 and 2.6 times the measured."}, "notes": ["BoltzTraP2 interpolated the bands from 375 irreducible k-points. The sums over the Fermi surface are at 300 K, without spin–orbit coupling. The plasma frequency is Drude's, unscreened. All electrons are taken to have one mean free path λ, which isn't calculated. Correlations that make electrons heavier are left out."], "values": {"plasma_frequency_eV": 6.21, "rms_fermi_velocity_1e5_m_per_s": 10.2, "resistivity_times_mean_free_path_1e-16_ohm_m2": 13.4, "lowest_plasma_frequency_eV": 5.5, "highest_plasma_frequency_eV": 6.53, "resistivity_times_mean_free_path_along_best_axis_1e-16_ohm_m2": 12.0, "resistivity_times_mean_free_path_along_worst_axis_1e-16_ohm_m2": 17.2}, "structure": {"cell": {"a": 3.987, "c": 5.077}, "sites": [["Rh", "1a", 0, 0, 0], ["Ir", "2d", "1/3", "2/3", 0.3234], ["Si", "2d", "1/3", "2/3", 0.8002]], "relaxed_in": "r²SCAN", "starting_structure": "a calculated one from the Alexandria database"}, "ground_state": {"method": "r²SCAN", "program": "dft", "energy_above_hull_meV_per_atom": 0, "magnetic_order": "none"}, "notes_on_the_results": {"notes": ["The plasma frequency is 6.53 eV in the ab plane and 5.50 along c, with a root mean square of 6.21. On their own k-mesh, these sums have 0.20 states per eV and atom at the Fermi level.", "The resistivity times λ is 12.0 × 10⁻¹⁶ Ω m² in the ab plane and 17.2 along c, with a harmonic mean of 13.4."]}, "run_times": {"this_property": ["r²SCAN single point with band energies, 3 runs (5 atoms, 800 k-points): from 11 s (bands at 131 k-points) to 16 s (bands at 320 k-points) on 4 vCPUs (AMD EPYC), summing to 43 s.", "BoltzTraP2, band interpolation and Boltzmann transport, 2 runs (5 atoms, 3 bands): 7 s (131 irreducible k-points) and 7 s (375 irreducible k-points) on 4 vCPUs (Intel Xeon).", "Together these used 3.8 vCPU-minutes."]}}